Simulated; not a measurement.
{"formula": "Cd(SO2)2(AsF6)2", "space_group": "Fdd2", "property": "Bader charges", "method": {"name": "r²SCAN, with Bader's analysis of the density", "program": "our DFT code", "known_error": "In our tests on over 100 crystals, our DFT code's and VASP's mean charges of an element differed by 0.01 e in the median, and by about 0.3 e at most, in perchlorates, where our DFT code's match a calculation with all the electrons."}, "notes": ["A Bader charge is not an oxidation state: in a salt it's usually smaller, and in an alloy it also counts how the atoms share the space.", "Our own script averages the atoms' charges, and gives any maximum of the density on a bond between two like atoms of a non-metal or metalloid to those atoms.", "The remaining notes are on the crystal's structure and ground state.", "The gap of a halide in r²SCAN is typically 25 to 35% too narrow, by our tests."], "caution": "The crystal's structure or ground state is in some doubt; see the notes after the results.", "values": {"mean_charges_e": {"Cd": 1.61, "As": 3.27, "S": 2.56, "O": -1.25, "F": -0.69}, "mean_basin_volumes_Å3": {"Cd": 14.1, "As": 5.0, "S": 13.5, "O": 16.0, "F": 14.2}}, "structure": {"cell": {"a": 15.277, "b": 17.871, "c": 8.398}, "sites": [["Cd", "8a", 0, 0, 0.0424], ["As", "16b", 0.0793, 0.196, 0.9314], ["S", "16b", 0.0752, 0.1221, 0.4273], ["O", "16b", 0.0586, 0.0755, 0.2911], ["O", "16b", 0.1124, 0.4325, 0.656], ["F", "16b", 0.0031, 0.1985, 0.0827], ["F", "16b", -0.0011, 0.1847, 0.7917], ["F", "16b", 0.0908, 0.4414, 0.0372], ["F", "16b", 0.0867, 0.4547, 0.3251], ["F", "16b", 0.084, 0.097, 0.955], ["F", "16b", 0.0749, 0.293, 0.9123]], "relaxed_in": "r²SCAN", "starting_structure": "a calculated one from the Materials Project"}, "ground_state": {"method": "r²SCAN", "program": "our DFT code", "energy_above_hull_meV_per_atom": 26, "magnetic_order": "none"}, "notes_on_the_results": {"notes": ["The remaining notes are on the crystal's structure and ground state.", "The crystal's relaxation moved far from the starting structure."]}, "run_times": {"this_property": ["Our DFT code, r²SCAN single point with Bader charges (42 atoms, 96 k-points): 46 s on 16 vCPUs (AMD EPYC)."]}}